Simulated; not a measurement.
{"formula": "MgAu14Zn", "space_group": "P4/mmm", "property": "relaxed structure and formation energy", "method": {"name": "r²SCAN", "program": "dft", "known_error": "On alloys and other crystals with few anions or none in our tests, it missed measured formation enthalpies by 0.05 eV per atom and volumes by 1.5% on average. Its competing phases and elements may have used any of our builds. Put on one zero, their energies agreed within 0.13 meV per atom in nine of ten, but about one magnetic run in fifty ended in another state."}, "notes": ["The values with spin–orbit coupling rest on a further run, with no atom moved. All the others leave it out.", "The hull is built from a list of measured and predicted phases of these elements, in the same method. Most of those were relaxed by a learned potential and then loosely by DFT, which in a few left the potential's cell as it was.", "In our tests the cohesive energies of 22 transition metals missed by 0.4 eV per atom on average, and a compound carries its elements' errors in proportion.", "The states at the Fermi level are averaged over about 0.1 eV.", "A label such as Au1 counts that element's sites, in the structure's order.", "The formation energy is relative to hcp Mg, fcc Au and hcp Zn.", "Our list of phases has no other structure of this formula, so none was compared."], "values": {"formation_energy_eV_per_atom": -0.133, "energy_above_hull_meV_per_atom": 11, "cohesive_energy_eV_per_atom": 3.33, "band_gap_eV": 0.0, "states_at_fermi_level_per_eV_per_atom": 0.29, "unenhanced_sommerfeld_coefficient_mJ_per_K2_per_mol_of_atoms": 0.69, "density_g_per_cm3": 17.14, "volume_Å3_per_atom": 17.24, "magnetic_order": "none", "formation_energy_with_spin_orbit_eV_per_atom": -0.135, "band_gap_with_spin_orbit_eV": 0.0, "states_at_fermi_level_with_spin_orbit_per_eV_per_atom": 0.31, "dimensions_of_bonding": 3, "is_polar": false, "nearest_neighbours_Å": {"Au–Au": 2.86, "Au–Zn": 2.86, "Mg–Au": 2.87}, "neighbours": {"Mg": "12 Au (8 at 2.87 and 4 at 2.89 Å) [cuboctahedron]", "Au1, Au2 and Au3": "12 Au at 2.89 to 2.95 Å [cuboctahedron]", "Au4": "8 Au at 2.86 Å, 2 Mg at 2.89 Å and 2 Zn at 2.89 Å [cuboctahedron]", "Au5": "1 Zn at 2.86 Å, 10 Au at 2.86 to 2.95 Å and 1 Mg at 2.87 Å [cuboctahedron]", "Zn": "12 Au (8 at 2.86 and 4 at 2.89 Å) [cuboctahedron]"}, "lowest_mixture_of_other_formulas": [{"formula": "MgAu10", "space_group": "C2/m", "share_of_atoms": 0.688, "formation_energy_eV_per_atom": -0.155, "structure_is_by_analogy": true}, {"formula": "Au3Zn", "space_group": "Cmce", "share_of_atoms": 0.25, "formation_energy_eV_per_atom": -0.149, "structure_is_from": "the Materials Project"}, {"formula": "Au", "share_of_atoms": 0.062}], "energy_above_that_mixture_meV_per_atom": 11}, "structure": {"cell": {"a": 5.788, "c": 8.236}, "sites": [["Mg", "1a", 0, 0, 0], ["Au", "1b", 0, 0, 0.5], ["Au", "1d", 0.5, 0.5, 0.5], ["Au", "2e", 0, 0.5, 0.5], ["Au", "2f", 0, 0.5, 0], ["Au", "8r", 0.2508, 0.2508, 0.2434], ["Zn", "1c", 0.5, 0.5, 0]], "relaxed_in": "r²SCAN", "before_relaxation": {"source": "a calculated one from the Alexandria database", "space_group": "P4/mmm", "cell": {"a": 6.091, "c": 7.689}, "sites": [["Mg", "1a", 0, 0, 0], ["Au", "1b", 0, 0, 0.5], ["Au", "1d", 0.5, 0.5, 0.5], ["Au", "2e", 0, 0.5, 0.5], ["Au", "2f", 0, 0.5, 0], ["Au", "8r", 0.2514, 0.2514, 0.2443], ["Zn", "1c", 0.5, 0.5, 0]]}}, "notes_on_the_results": {"notes": ["DFT reaches this structure both by itself and after a learned potential has taken the relaxation's first steps. No distortion of lower symmetry was looked for, except any that an order of spins or orbitals brings, so the crystal may be unstable against one.", "The relaxed crystal is itself among the listed phases, one from Alexandria.", "No lower state came from starting with parallel spins."]}, "run_times": {"relaxation_and_ground_state": ["The learned potential PET-MAD, first guess at the structure, which DFT may not use (16 atoms): 22 s on 4 vCPUs (AMD EPYC).", "r²SCAN single point, 5 runs (16 atoms): from 19 s (36 k-points, spin-polarised) to 32 s (108 k-points, spin-polarised, light settings) on 4 vCPUs (Intel Xeon), summing to 2.3 min.", "r²SCAN single point (16 atoms, 768 k-points): 11 s on 16 vCPUs (AMD EPYC).", "r²SCAN relaxation (16 atoms, 150 k-points, 6 steps): 23 s on 16 vCPUs (Intel Xeon).", "r²SCAN relaxation (16 atoms, 64 k-points, 6 steps): 65 s on 4 vCPUs (Intel Xeon).", "r²SCAN single point with band energies (16 atoms, 150 k-points, bands at 97 k-points): 22 s on 16 vCPUs (Intel Xeon).", "r²SCAN single point with density of states (16 atoms, 64 k-points, 512-point k-mesh for the density of states): 7 s on 16 vCPUs (Intel Xeon).", "r²SCAN+SOC single point with density of states (16 atoms, 64 k-points, 512-point k-mesh for the density of states): 40 s on 16 vCPUs (Intel Xeon).", "Together these used 42 vCPU-minutes."]}}